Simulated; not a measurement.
{"formula": "CoAu4Zn5", "space_group": "P4/mmm", "property": "electric field gradients and quadrupole couplings", "method": {"name": "r²SCAN", "program": "dft", "known_error": "These runs use the DFT code's usual PAW data, as the ground state did."}, "notes": ["The gradients are for atoms at rest. Vzz is the tensor's principal value of largest size. A coupling is the size of eQVzz/h, for the isotope's tabulated quadrupole moment Q (Stone, IAEA, INDC(NDS)-0833, 2021). A site's number counts its element's sites in the structure's order.", "Spin–orbit coupling is left out, which can move the gradients at and beside Au. In our tests it moved some heavy elements' by next to nothing, and Bi's in Bi₂Se₃ by over half.", "The gradients are those of the magnetic state, whose order, uneven filling of the orbitals or slight distortion can give a site a gradient or an asymmetry that the structure's symmetry forbids. Where it makes a site's atoms differ, the largest is given. An NQR line leaves out the hyperfine field of that order, which would split it.", "The remaining notes are on the crystal's structure and ground state.", "r²SCAN puts the magnetic metals Cr, Fe and Co too low in energy beside many of their compounds, so one that has been made can seem unstable, most of all where that element is among its competing phases.", "r²SCAN can give a metal moments that are too large, or that the real one lacks, and can choose the wrong order."], "caution": "Some of these results are doubtful; see the notes after them.", "structure": {"cell": {"a": 3.119, "c": 15.353}, "sites": [["Co", "1a", 0, 0, 0], ["Au", "2g", 0, 0, 0.1879], ["Au", "2g", 0, 0, 0.395], ["Zn", "1d", 0.5, 0.5, 0.5], ["Zn", "2h", 0.5, 0.5, 0.0844], ["Zn", "2h", 0.5, 0.5, 0.2921]], "relaxed_in": "r²SCAN", "starting_structure": "a calculated one from the Alexandria database"}, "values": {"sites": {"Co": {"Vzz_1e21_V_per_m2": null}, "Au1": {"Vzz_1e21_V_per_m2": -5.68, "asymmetry": 0.0, "Vzz_axis": "along c (towards a neighbouring Co)", "isotope": "197Au", "quadrupole_coupling_size_MHz": 75.2, "highest_NQR_line_MHz": 37.6}, "Au2": {"Vzz_1e21_V_per_m2": 1.9, "asymmetry": 0.0, "Vzz_axis": "along c", "isotope": "197Au", "quadrupole_coupling_size_MHz": 25.1, "highest_NQR_line_MHz": 12.6}, "Zn1": {"Vzz_1e21_V_per_m2": null}, "Zn2": {"Vzz_1e21_V_per_m2": null}, "Zn3": {"Vzz_1e21_V_per_m2": 0.36, "asymmetry": 0.0, "isotope": "67Zn", "quadrupole_coupling_size_MHz": 1.07, "highest_NQR_line_MHz": 0.322}}}, "ground_state": {"method": "r²SCAN", "program": "dft", "energy_above_hull_meV_per_atom": 32, "magnetic_order": "antiferromagnetic"}, "notes_on_the_results": {"notes": ["In 10²¹ V/m², Vzz comes out as −0.08 (asymmetry 0.00) at Co, −0.45 (asymmetry 0.00) at Zn1 and −0.08 (asymmetry 0.00) at Zn2. That isn't given as a value, since it changes much with the k-points.", "At Au1, a coarser mesh of k-points changes the gradient by 6%.", "At Au2, a coarser mesh of k-points changes the gradient by 12%.", "By Löwdin's projections in the DFT code, Au1's d orbitals hold 9.78 electrons, and dxy + dx²−y² − (dxz + dyz)/2 − dz² is +0.01, with z along the axis of Vzz; Au2's d orbitals hold 9.79 electrons, and dxy + dx²−y² − (dxz + dyz)/2 − dz² is 0.00, with z along the axis of Vzz. These counts move charge from anions to cations, so they compare only between sites with like neighbours, and to about 0.03 electron. A positive imbalance makes Vzz more positive, but uneven p orbitals, which aren't counted, often outweigh it.", "The gradient at Au1 and Au2 is less sure than the known error says. Those of linear gold(I) were 11 to 38% too small, and those of square-planar gold(III) up to 1.9 mm/s off, most of all where the measured one is near zero.", "At Zn3, a coarser mesh of k-points may change the gradient by up to a quarter, or by 0.04 × 10²¹ V/m² where it is small."]}, "run_times": {"this_property": ["r²SCAN single point with electric field gradients, 3 runs (20 atoms, 600 k-points, spin-polarised): 52 to 73 s each on 16 vCPUs (Intel Xeon), summing to 3.1 min.", "r²SCAN search for the lowest filling of the orbitals with electric field gradients (20 atoms, 600 k-points, spin-polarised): 2.2 min on 16 vCPUs (Intel Xeon).", "r²SCAN single point with electric field gradients on a coarser k-mesh as a check (20 atoms, 288 k-points, spin-polarised): 2.4 min on 4 vCPUs (Intel Xeon).", "r²SCAN single point (20 atoms, 288 k-points, spin-polarised): 56 s on 16 vCPUs (AMD EPYC).", "Together these used 1.8 vCPU-hours."]}}